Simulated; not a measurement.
{"formula": "Ca2LaPaBi4", "space_group": "P2/m", "property": "effective masses", "method": {"name": "r²SCAN+rVV10 without spin–orbit coupling or phonons, as the bare bands' conductivity masses, averaged over each edge's carriers at 300 K", "program": "The DFT code and BoltzTraP2 26.3.1"}, "notes": ["A carrier's mass is the harmonic mean over directions.", "The distance to the next band is the least at one k-point, among the states within 0.1 eV of the edge.", "In reality an actinide's 5f bands are much changed by spin–orbit coupling and by correlation, which are left out, so the figures for any edge that is made of them are only a rough guide.", "Coordinates of k are in the reciprocal axes of the conventional cell.", "The remaining notes are on the crystal's structure and ground state.", "Few compounds of Pa have been made, so a missing competing phase is likelier than usual.", "The ground state's two gaps alone don't show whether spin–orbit coupling has inverted the bands.", "Without spin–orbit coupling, the gap in r²SCAN+rVV10 of a compound of Pb, Bi or Po can be far wider than the real one, as it is in PbTe and Bi₂Te₃.", "With spin–orbit coupling a gap in r²SCAN+rVV10 is usually too narrow, unless the bands are inverted, so it needn't be nearer the real one than the gap without."], "caution": "Some of these results are doubtful; see the notes after them.", "structure": {"cell": {"a": 7.829, "b": 4.604, "c": 7.967, "beta": 109.65}, "sites": [["Ca", "1a", 0, 0, 0], ["Ca", "1f", 0, 0.5, 0.5], ["La", "1e", 0.5, 0.5, 0], ["Pa", "1g", 0.5, 0, 0.5], ["Bi", "2m", 0.2558, 0, 0.7373], ["Bi", "2n", 0.2613, 0.5, 0.2657]], "relaxed_in": "r²SCAN+rVV10", "starting_structure": "a calculated one from the Alexandria database"}, "values": {"electron_mass_mₑ": 3.4, "electron_masses_by_direction_mₑ": {"along b": 2.1, "at 6° from [101]": 2.8, "at 5° from [10−1]": 14}, "electron_density_of_states_mass_mₑ": 3.4, "effective_density_of_conduction_states_at_300_K_per_cm3": 1.6e+20, "conduction_bottom_at": "Γ", "distance_to_the_next_conduction_band_eV": 0.0, "hole_mass_mₑ": 0.52, "hole_masses_by_direction_mₑ": {"at 7° from [101]": 0.22, "along b": 0.97, "at 8° from [10−1]": 4.9}, "hole_density_of_states_mass_mₑ": 1.1, "effective_density_of_valence_states_at_300_K_per_cm3": 2.8e+19, "valence_top_at": "zone-boundary point k = (0.5, 0, −0.5)", "distance_to_the_next_valence_band_eV": 0.0}, "ground_state": {"method": "r²SCAN+rVV10", "program": "dft", "energy_above_hull_meV_per_atom": 22, "magnetic_order": "none"}, "notes_on_the_results": {"notes": ["Spin–orbit coupling, which is left out, takes much of HSE06's gap, so the real masses may be far from these, and even several times lighter.", "HSE06 puts the valence top at Γ, so the holes' masses may differ from these.", "With spin–orbit coupling the conduction bottom is at a point near k = (0.58, 0.5, −0.33), so the electrons' masses may differ from these.", "With spin–orbit coupling the valence top is at Γ, so the holes' masses may differ from these.", "With spin–orbit coupling HSE06 leaves little or no gap, so the real crystal may be a semimetal without these band edges."], "on_the_method": {"known_error": "We have no test on bands as narrow as its electrons', whose masses depend strongly on the functional, and whose real carriers often hop as small polarons."}}, "run_times": {"this_property": ["r²SCAN+rVV10 single point with band energies, 6 runs (8 atoms, 96 k-points): from 5 s (bands at 57 k-points) to 17 s (bands at 320 k-points) on 16 vCPUs, summing to 65 s.", "BoltzTraP2, band interpolation and Boltzmann transport (8 atoms, 10 bands, 625 irreducible k-points): 42 s on 4 vCPUs (Intel Xeon).", "Together these used 20 vCPU-minutes."]}}